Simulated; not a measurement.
{"formula": "Ba2Ir2In", "space_group": "C2/c", "property": "electric field gradients and quadrupole couplings", "method": {"name": "r²SCAN", "program": "our DFT code", "known_error": "These runs use's own PAW data, which differ from the ground state's."}, "notes": ["The gradients are for atoms at rest. Vzz is the tensor's principal value of largest size. A coupling is the size of eQVzz/h, for the isotope's tabulated quadrupole moment Q (Stone, IAEA, INDC(NDS)-0833, 2021).", "Spin–orbit coupling is left out, which can move the gradients at and beside Ir and In. In our tests it moved some heavy elements' by next to nothing, and Bi's in Bi₂Se₃ by over half."], "caution": "Some of these results are doubtful; see the notes after them.", "values": {"sites": {"Ba": {"Vzz_1e21_V_per_m2": 14.2, "asymmetry": 0.94, "isotope": "137Ba", "quadrupole_coupling_size_MHz": 80.8, "highest_NQR_line_MHz": 46.0}, "Ir": {"Vzz_1e21_V_per_m2": -10.5, "asymmetry": 0.65, "Vzz_axis": "towards a neighbouring Ir", "isotope": "191Ir", "quadrupole_coupling_size_MHz": 208, "highest_NQR_line_MHz": 111}, "In": {"Vzz_1e21_V_per_m2": -13.3, "asymmetry": 0.62, "isotope": "115In", "quadrupole_coupling_size_MHz": 249, "highest_NQR_line_MHz": 40.1}}}, "structure": {"cell": {"a": 10.559, "b": 6.42, "c": 8.214, "beta": 102.41}, "sites": [["Ba", "8f", 0.1463, 0.1369, 0.1412], ["Ir", "8f", 0.1476, 0.343, 0.5099], ["In", "4e", 0, 0.5853, 0.25]], "relaxed_in": "r²SCAN", "starting_structure": "a calculated one from the Alexandria database"}, "ground_state": {"method": "r²SCAN", "program": "our DFT code", "energy_above_hull_meV_per_atom": 80, "magnetic_order": "none"}, "repeats": [{"of": "a calculation of field gradients", "report": ["Electric field gradients at Ir, by VASP in r²SCAN, for the crystal at rest. Vzz is the tensor's principal value of largest size, in 10²¹ V/m², and η its asymmetry. C_Q is the size of eQVzz/h, for ¹⁹¹Ir, which has spin 3/2 and Q = +816 mb. Every atom is held where it was in our DFT code's calculation of the field gradients.", "Ir: Vzz = −21.1 towards a neighbouring Ir and η = 0.78, so ¹⁹¹Ir has C_Q = 415 MHz and its NQR line at 228 MHz.", "Vzz at other sites: Ba +13.6 (with η = 0.96, so of unsure sign), In −11.0.", "Spin–orbit coupling is left out, which can move the gradients at and beside Ir and In.", "The number of sites follows from the structure, which the repeat holds, so it isn't checked.", "In our repeats of about 150 crystals, VASP's gradients of over 10²¹ V/m² at Os to Hg differed in size from those of our DFT code by a median 19%, and were the larger four times in five."]}], "notes_on_the_results": {"notes": ["By Löwdin's projections in our DFT code, Ir's d orbitals hold 8.16 electrons, and dxy + dx²−y² − (dxz + dyz)/2 − dz² is +0.32, with z along the axis of Vzz. These counts move charge from anions to cations, so they compare only between sites with like neighbours, and to about 0.03 electron. A positive imbalance makes Vzz more positive, but uneven p orbitals, which aren't counted, often outweigh it.", "The gradient at Ir is less sure than the known error says.", "At Ba and In, a coarser mesh of k-points may change the gradient by up to a quarter, or by 0.04 × 10²¹ V/m² where it is small.", "Where the asymmetry is near 1, Vzz's sign and axis say little."]}, "run_times": {"this_property": ["Our DFT code, r²SCAN single point with electric field gradients (10 atoms, 1,521 k-points): 51 s on 16 vCPUs (Intel Xeon).", "Our DFT code, r²SCAN single point with electric field gradients on a coarser k-mesh as a check (10 atoms, 702 k-points): 1.8 min on 4 vCPUs (Intel Xeon).", "Our DFT code, r²SCAN single point (10 atoms, 300 k-points): 18 s on 16 vCPUs (AMD EPYC).", "Together these used 26 vCPU-minutes."]}}